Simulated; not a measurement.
{"material": "amorphous Hf₆₃Si₃₀Zr₇ oxide", "family": "amorphous high-κ oxides", "design": {"base": "Hf", "second": "Zr", "second_percent": 7, "third": "Si", "third_percent": 30, "fourth": null, "fourth_percent": 0, "nitrogen": 0}, "nominal_atomic_percent": {"Hf": 21.0, "O": 66.67, "Si": 10.0, "Zr": 2.33}, "method": "One cell of this glass, which learned potentials quenched from the melt and DFT then relaxed. One cell's values scatter about the glass's. Springs kept the hot anions from pairing. So fast a quench leaves more disorder than a real glass has, and the composition may really crystallise or unmix. VASP then calculated the cells in r²SCAN+rVV10 at one k-point, without spin. A cell counts as relaxed if no force is over 0.15 eV/Å. A learned potential proposes how the ions follow a strain or a field, and directions in which it slides are pinned. That can leave one cell's modulus a fifth too high. The moduli are Voigt's averages, an upper bound. Neighbours are counted within 1.32 times the cation's usual distance to its three nearest anions, and their means are over the cations. The mean bond length averages each kind of bond's median. The formation energy is from the elements' crystals and molecules, whose runs had their own cutoff and k-meshes, with no correction. The electrons' responses are plain r²SCAN's. The spectrum is of independent electrons on a finer mesh, with the empty bands raised by HSE06's shift. Tauc's line is fitted where α is 30,000 to 200,000 per cm, and no gap is given where it ends well below the cells' lowest transitions. The index is at 633 nm, from ε∞ in a finite field, with that spectrum's dispersion.", "check_against_measurements": {"summary": "Against measurements on dense films and bulk glasses of oxides and oxynitrides, this method's mean error, and its root-mean-square error in a change, were: density 1% low and 5% (45 cases); Young's modulus 18% low and 21% (29 cases); index 1% high and 3% (34 cases); dielectric constant κ 3% low and 37% (76 cases); Tauc gap 13% low and 23% (31 cases, and 1 with no value). Over amorphous materials of all sorts, they were 1% high and 2% for 50 bond lengths, and 1% high and 13% for 53 coordination numbers. No formation energy or thermal conductivity was compared.", "properties": {"density": {"bar": "met", "least_change_taken_as_resolved": "12%"}, "Young's modulus": {"bar": "missed, with an error in a change of 21% (23% among films), against a bar of 11% and 64% for predicting no change", "least_change_taken_as_resolved": "26%"}, "refractive index": {"bar": "missed, with an error in a change of 4.1% among films, against a bar of 3.5% and 19% for predicting no change", "least_change_taken_as_resolved": "7%"}, "dielectric constant κ": {"bar": "missed, with an error in a change of 37% (45% among films), against a bar of 15% and 90% for predicting no change", "least_change_taken_as_resolved": "57%"}, "Tauc gap": {"bar": "missed, with an error in a change of 23%, against a bar of 9% and 39% for predicting no change", "least_change_taken_as_resolved": "26%"}, "mean bond length": {"bar": "missed, with an error in a change of 2.7% among films, against a bar of 2% and 22% for predicting no change", "least_change_taken_as_resolved": "4%"}, "mean coordination number": {"bar": "missed, with an error in a change of 13% (15% among films), against a bar of 10% and 69% for predicting no change", "least_change_taken_as_resolved": "17%"}}}, "atoms_in_the_cell": {"Hf": 21, "O": 66, "Si": 10, "Zr": 2}, "density_g_per_cm3": 6.69, "youngs_modulus_gpa": 107.137, "mean_coordination": 5.455, "mean_bond_length_angstrom": 1.994, "formation_energy_ev_per_atom": -3.447, "static_dielectric_constant": 11.448, "refractive_index": 1.884, "tauc_gap_ev": 5.607, "bulk_modulus_gpa": 94.491, "shear_modulus_gpa": 40.86, "electronic_dielectric_constant": 3.464, "hse06_gap_between_levels_at_gamma_ev": 5.28, "failures": [], "structure_from_the_learned_potential": {"cubic_cell_side_angstrom": 10.952, "positions_angstrom": {"Hf": [[3.964, 2.92, 0.233], [1.962, 8.567, 1.452], [10.577, 2.318, 2.098], [1.749, 0.544, 10.239], [5.793, 3.393, 3.111], [3.584, 9.773, 4.631], [6.2, 2.045, 8.594], [1.815, 5.902, 6.759], [1.256, 1.007, 6.829], [6.799, 8.19, 3.543], [4.849, 8.945, 0.147], [1.138, 3.634, 4.629], [9.394, 6.832, 6.337], [2.451, 6.313, 10.034], [5.714, 7.267, 6.492], [10.484, 8.779, 9.803], [3.556, 6.389, 3.562], [5.455, 5.926, 0.628], [7.948, 3.855, 10.897], [0.682, 3.549, 9.56], [2.742, 9.359, 7.828]], "O": [[3.572, 0.41, 3.502], [1.167, 4.96, 0.143], [1.431, 1.913, 3.211], [9.963, 0.462, 2.452], [3.033, 9.845, 0.307], [5.003, 3.063, 7.324], [2.627, 0.467, 8.352], [3.546, 7.334, 0.579], [4.762, 5.367, 2.448], [0.338, 1.745, 8.565], [3.982, 4.915, 10.557], [7.59, 7.63, 5.517], [0.397, 9.954, 0.608], [5.76, 8.08, 1.721], [2.392, 2.587, 9.964], [6.534, 4.925, 6.287], [2.731, 1.23, 1.001], [8.964, 7.977, 0.166], [1.687, 4.999, 8.608], [9.398, 10.414, 9.747], [2.497, 7.374, 8.331], [4.352, 9.506, 9.029], [6.562, 8.708, 7.75], [7.548, 9.987, 3.196], [5.868, 0.289, 7.767], [0.834, 4.159, 2.515], [2.127, 10.244, 6.035], [9.038, 3.305, 1.454], [7.778, 0.542, 5.371], [3.877, 2.799, 2.348], [1.77, 6.56, 2.276], [1.239, 9.837, 2.918], [6.585, 9.669, 10.064], [6.758, 6.385, 8.133], [8.276, 1.472, 7.8], [7.607, 1.92, 10.295], [9.269, 7.84, 8.438], [10.123, 3.105, 4.036], [2.113, 2.322, 5.755], [4.993, 1.742, 10.102], [3.268, 8.375, 3.243], [0.59, 4.407, 6.351], [1.029, 9.738, 8.93], [6.26, 1.482, 3.437], [2.292, 5.402, 4.743], [0.387, 7.225, 6.4], [7.385, 5.859, 10.826], [5.601, 10.023, 4.649], [9.66, 3.632, 9.759], [4.067, 8.562, 6.38], [9.401, 5.492, 4.868], [6.019, 3.801, 0.94], [10.31, 1.004, 6.139], [10.034, 8.636, 2.422], [8.97, 5.297, 7.481], [5.245, 7.112, 4.489], [7.551, 4.072, 3.638], [10.203, 6.105, 1.557], [5.476, 7.34, 10.073], [0.136, 1.763, 0.119], [8.466, 3.06, 5.881], [1.016, 7.582, 10.776], [8.021, 7.009, 2.578], [7.099, 3.913, 8.812], [4.145, 5.646, 6.707], [4.724, 3.896, 4.744]], "Si": [[10.768, 10.078, 2.186], [9.265, 7.412, 1.677], [5.871, 9.894, 8.568], [7.427, 4.979, 7.679], [6.803, 0.133, 4.136], [8.77, 1.488, 6.23], [0.726, 5.483, 1.642], [8.844, 4.002, 4.586], [4.989, 4.274, 6.279], [2.865, 1.509, 2.602]], "Zr": [[9.37, 1.368, 9.542], [7.494, 7.671, 9.586]]}}, "structure_relaxed_by_dft": {"cubic_cell_side_angstrom": 10.935, "positions_angstrom": {"Hf": [[3.95, 2.923, 0.227], [1.954, 8.547, 1.456], [10.543, 2.314, 2.105], [1.745, 0.531, 10.235], [5.779, 3.392, 3.086], [3.566, 9.754, 4.617], [6.194, 2.028, 8.582], [1.824, 5.899, 6.756], [1.253, 1.003, 6.821], [6.782, 8.18, 3.539], [4.844, 8.952, 0.145], [1.114, 3.64, 4.638], [9.388, 6.851, 6.342], [2.454, 6.304, 10.019], [5.717, 7.245, 6.478], [10.475, 8.759, 9.787], [3.555, 6.368, 3.564], [5.452, 5.937, 0.631], [7.927, 3.848, 10.884], [0.684, 3.545, 9.532], [2.743, 9.349, 7.805]], "O": [[3.577, 0.419, 3.502], [1.184, 4.93, 0.145], [1.417, 1.911, 3.22], [9.935, 0.457, 2.46], [3.018, 9.831, 0.295], [4.998, 3.048, 7.312], [2.63, 0.464, 8.339], [3.544, 7.342, 0.568], [4.764, 5.358, 2.444], [0.333, 1.728, 8.564], [3.975, 4.915, 10.547], [7.576, 7.625, 5.503], [0.4, 9.943, 0.607], [5.748, 8.049, 1.715], [2.385, 2.577, 9.941], [6.517, 4.926, 6.276], [2.716, 1.231, 1.005], [8.959, 7.967, 0.166], [1.69, 5.0, 8.599], [9.39, 10.391, 9.734], [2.498, 7.364, 8.312], [4.347, 9.48, 9.016], [6.548, 8.683, 7.735], [7.569, 9.966, 3.172], [5.844, 0.283, 7.733], [0.817, 4.146, 2.525], [2.12, 10.235, 6.021], [9.003, 3.302, 1.467], [7.762, 0.551, 5.346], [3.856, 2.81, 2.345], [1.787, 6.534, 2.258], [1.259, 9.852, 2.919], [6.582, 9.66, 10.041], [6.758, 6.37, 8.121], [8.252, 1.454, 7.797], [7.584, 1.916, 10.278], [9.265, 7.824, 8.416], [10.086, 3.103, 4.04], [2.107, 2.329, 5.759], [4.986, 1.727, 10.101], [3.257, 8.353, 3.23], [0.581, 4.403, 6.367], [1.04, 9.721, 8.922], [6.259, 1.476, 3.385], [2.278, 5.393, 4.743], [0.403, 7.234, 6.385], [7.381, 5.855, 10.803], [5.6, 9.992, 4.596], [9.641, 3.619, 9.766], [4.06, 8.55, 6.353], [9.388, 5.498, 4.877], [6.004, 3.794, 0.937], [10.288, 1.018, 6.132], [10.076, 8.594, 2.412], [8.974, 5.295, 7.478], [5.232, 7.097, 4.482], [7.516, 4.09, 3.647], [10.188, 6.078, 1.537], [5.467, 7.334, 10.053], [0.137, 1.772, 0.136], [8.436, 3.07, 5.89], [1.01, 7.561, 10.762], [8.011, 7.0, 2.574], [7.086, 3.901, 8.796], [4.127, 5.63, 6.702], [4.712, 3.891, 4.728]], "Si": [[10.76, 10.067, 2.193], [9.261, 7.391, 1.675], [5.862, 9.876, 8.545], [7.431, 4.964, 7.66], [6.803, 0.131, 4.101], [8.742, 1.492, 6.225], [0.729, 5.462, 1.635], [8.816, 4.013, 4.59], [4.975, 4.26, 6.267], [2.852, 1.512, 2.607]], "Zr": [[9.359, 1.365, 9.545], [7.484, 7.654, 9.569]]}}, "run_times": ["melt and quench on the learned potential PET-MAD-S 1.6 (with VASP's single points, to correct its pressure), 6 runs (99 to 102 atoms): 4,678 to 7,222 s each on 4 vCPUs (AMD EPYC, Intel Xeon).", "r²SCAN+rVV10 relaxation in VASP, 6 runs (99 to 102 atoms): 303 to 609 s each on 16 vCPUs (AMD EPYC, Intel Xeon).", "r²SCAN response to a field in VASP, 4 runs (99 to 102 atoms): 1,027 to 2,019 s each on 16 vCPUs (AMD EPYC, Intel Xeon).", "r²SCAN+rVV10 force constants in VASP, 4 runs (99 to 102 atoms): 677 to 1,091 s each on 16 vCPUs (AMD EPYC).", "r²SCAN+rVV10 elastic constants in VASP, 6 runs (99 to 102 atoms): 708 to 1,473 s each on 16 vCPUs (AMD EPYC, Intel Xeon).", "HSE06 levels in VASP, 4 runs (99 to 102 atoms): 166 to 246 s each on 16 vCPUs (AMD EPYC).", "r²SCAN optical spectrum in VASP, 4 runs (99 to 102 atoms): 507 to 865 s each on 16 vCPUs (AMD EPYC, Intel Xeon)."]}